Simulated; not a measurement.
{"formula": "Sr3CaPd8", "space_group": "R3m", "property": "relaxed structure and formation energy", "method": {"name": "r²SCAN", "program": "dft", "known_error": "On alloys and other crystals with few anions or none in our tests, it missed measured formation enthalpies by 0.05 eV per atom and volumes by 1.5% on average. Its competing phases and elements may have used any of our builds. Put on one zero, their energies agreed within 0.13 meV per atom in nine of ten, but about one magnetic run in fifty ended in another state."}, "notes": ["A learned potential took the relaxation's first steps, and DFT finished it. No distortion of lower symmetry was looked for, except any that an order of spins or orbitals brings, so the crystal may be unstable against one.", "The hull is built from a list of measured and predicted phases of these elements, in the same method. Most of those were relaxed by a learned potential and then loosely by DFT, which in a few left the potential's cell as it was.", "In our tests the cohesive energies of 22 transition metals missed by 0.4 eV per atom on average, and a compound carries its elements' errors in proportion.", "The states at the Fermi level are averaged over about 0.1 eV.", "A label such as Sr1 counts that element's sites, in the structure's order.", "The formation energy is relative to fcc Sr (ferromagnetic in r²SCAN, unlike the real metal; the moments lower that metal by about 8 meV per Sr atom), fcc Ca and fcc Pd (ferromagnetic in r²SCAN, unlike the real metal; the moments lower that metal by about 10 meV per Pd atom).", "Our list of phases has no other structure of this formula, so none was compared."], "values": {"formation_energy_eV_per_atom": -0.67, "energy_above_hull_meV_per_atom": 5, "cohesive_energy_eV_per_atom": 4.03, "band_gap_eV": 0.0, "states_at_fermi_level_per_eV_per_atom": 0.38, "unenhanced_sommerfeld_coefficient_mJ_per_K2_per_mol_of_atoms": 0.9, "density_g_per_cm3": 8.04, "volume_Å3_per_atom": 19.87, "magnetic_order": "none", "dimensions_of_bonding": 3, "is_polar": true, "nearest_neighbours_Å": {"Pd–Pd": 2.74, "Sr–Pd": 3.19, "Ca–Pd": 3.2}, "neighbours": {"Sr1": "12 Pd (3 at 3.19 and 9 at 3.24 Å), 3 Ca at 3.37 Å and 1 Sr at 3.40 Å", "Sr2": "12 Pd (3 at 3.24, 6 at 3.25 and 3 at 3.27 Å) and 4 Sr at 3.40 Å", "Sr3": "12 Pd (9 at 3.24 and 3 at 3.29 Å), 1 Ca at 3.37 Å and 3 Sr at 3.40 Å", "Ca": "12 Pd (3 at 3.20, 6 at 3.23 and 3 at 3.24 Å) and 4 Sr at 3.37 Å", "Pd1": "6 Pd (3 at 2.74 and 3 at 2.75 Å), 3 Ca at 3.24 Å and 3 Sr at 3.24 Å [icosahedron]", "Pd2": "6 Pd at 2.78 Å and 6 Sr at 3.24 Å [icosahedron]", "Pd3": "6 Pd at 2.74 to 2.78 Å, 4 Sr (1 at 3.19, 2 at 3.24 and 1 at 3.27 Å) and 2 Ca at 3.23 Å [icosahedron]", "Pd4": "6 Pd (3 at 2.75, 2 at 2.77 and 1 at 2.78 Å), 1 Ca at 3.20 Å and 5 Sr (2 at 3.24, 2 at 3.25 and 1 at 3.29 Å) [icosahedron]"}, "lowest_mixture_of_other_formulas": [{"formula": "SrPd2", "space_group": "Fd-3m", "share_of_atoms": 0.75, "formation_energy_eV_per_atom": -0.661, "structure_is_from": "the Materials Project"}, {"formula": "CaPd2", "space_group": "Fd-3m", "share_of_atoms": 0.25, "formation_energy_eV_per_atom": -0.716, "structure_is_from": "the Materials Project"}], "energy_above_that_mixture_meV_per_atom": 5}, "structure": {"cell": {"a": 5.525, "c": 27.055}, "sites": [["Sr", "3a", 0, 0, 0], ["Sr", "3a", 0, 0, 0.1256], ["Sr", "3a", 0, 0, 0.5019], ["Ca", "3a", 0, 0, 0.6264], ["Pd", "3a", 0, 0, 0.3131], ["Pd", "3a", 0, 0, 0.8134], ["Pd", "9b", 0.1664, 0.8336, 0.8977], ["Pd", "9b", 0.1673, 0.8327, 0.3957]], "relaxed_in": "r²SCAN", "before_relaxation": {"source": "a calculated one from the Alexandria database", "space_group": "R3m", "cell": {"a": 5.582, "c": 27.24}, "sites": [["Sr", "3a", 0, 0, 0], ["Sr", "3a", 0, 0, 0.1258], ["Sr", "3a", 0, 0, 0.5021], ["Ca", "3a", 0, 0, 0.6267], ["Pd", "3a", 0, 0, 0.3133], ["Pd", "3a", 0, 0, 0.8136], ["Pd", "9b", 0.1664, 0.8336, 0.8978], ["Pd", "9b", 0.1673, 0.8327, 0.3958]]}}, "notes_on_the_results": {"notes": ["The relaxed crystal is itself among the listed phases, one from Alexandria.", "No lower state came from starting with parallel spins."]}, "run_times": {"relaxation_and_ground_state": ["The learned potential PET-MAD, first guess at the structure, which DFT may not use (12 atoms): 15 s on 4 vCPUs (AMD EPYC).", "r²SCAN single point, 5 runs (12 atoms): from 14 s (32 k-points, spin-polarised) to 34 s (392 k-points) on 4 vCPUs, summing to 2.0 min.", "r²SCAN relaxation (12 atoms, 196 k-points, 4 steps): 12 s on 16 vCPUs (AMD EPYC).", "r²SCAN single point with band energies (12 atoms, 196 k-points, bands at 98 k-points): 20 s on 16 vCPUs (AMD EPYC).", "Together these used 18 vCPU-minutes."]}}